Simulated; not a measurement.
{"formula": "Ti3Ta2Nb2", "space_group": "C2/m", "property": "magnetic ground state among collinear orders", "method": {"name": "r²SCAN", "program": "dft", "known_error": "On metals with no moment on V to Ni or in an f shell in our tests, it told rightly whether a magnet has a net moment or is an antiferromagnet in 4 of 7, gave moments to 7 of 18 that have no magnetic order, and made weak magnets' moments several times too large. Its competing phases and elements may have used any of our builds. Put on one zero, their energies agreed within 0.13 meV per atom in nine of ten, but about one magnetic run in fifty ended in another state."}, "notes": ["The moments are spins alone, and a site's is that within a sphere whose radius is about 0.4 of its atom's shortest bond.", "A label such as Ti1 counts that element's sites, in the structure's order.", "The values with spin–orbit coupling rest on a further run, with no atom moved and the spins started along c. All the others leave it out.", "r²SCAN can give a metal moments that are too large, or that the real one lacks, and can choose the wrong order."], "caution": "Some of these results are doubtful; see the notes after them.", "values": {"magnetic_order": "antiferromagnetic", "kind_of_order_is_decided_in_this_method": true, "net_moment_μB_per_formula_unit": 0.0, "site_moments_μB": {"Ti1": [0.88, -0.88], "Ti2": [0.58, -0.58], "Ta": [0.05, -0.05]}, "with_spin_orbit": {"sizes_of_spin_moments_μB": {"Ti": {"from": 0.57, "to": 0.87}}}, "without_it_on_the_same_k_points": {"sizes_of_spin_moments_μB": {"Ti": {"from": 0.58, "to": 0.88}}}, "list_of_orders": [{"order": "the ground state's order (spins opposed in half of the Ti1–Ti2 pairs at 2.80 Å, half of the Ti2–Ti2 pairs at 2.88 Å, half at 5.45 Å and all of the Ti1–Ti2 pairs at 6.51 Å)", "energy_meV_per_magnetic_atom": -15.1}, {"order": "spins opposed in half of the Ti1–Ti2 pairs at 2.80 Å, half of the Ti2–Ti2 pairs at 2.88 Å, half at 5.45 Å and none of the Ti1–Ti2 pairs at 6.51 Å", "energy_meV_per_magnetic_atom": -13.9}, {"order": "spins opposed in none of the Ti1–Ti2 pairs at 2.80 Å, all of the Ti2–Ti2 pairs at 2.88 Å, all at 5.45 Å and all of the Ti1–Ti2 pairs at 6.51 Å", "energy_meV_per_magnetic_atom": -6.6}, {"order": "parallel spins", "energy_meV_per_magnetic_atom": 0}]}, "structure": {"cell": {"a": 10.304, "b": 3.302, "c": 7.4, "beta": 98.82}, "sites": [["Ti", "2a", 0, 0, 0], ["Ti", "4i", 0.2838, 0, 0.8558], ["Ta", "4i", 0.4348, 0, 0.2886], ["Nb", "4i", 0.1463, 0, 0.4318]], "relaxed_in": "r²SCAN", "starting_structure": "a calculated one from the Alexandria database"}, "ground_state": {"method": "r²SCAN", "program": "dft", "energy_above_hull_meV_per_atom": 55}, "notes_on_the_results": {"notes": ["By their coarse meshes of k-points, the list's energies can be several meV off.", "Spins are opposed in half of the Ti1–Ti2 pairs at 2.85 Å and in half of the Ti2–Ti2 pairs at 2.87 Å.", "This is the lowest state found from 13 collinear starts. The list's distances and energies, per Ti, are from rougher runs with fewer k-points, on the structure relaxed from parallel spins. With the two compared states relaxed and with the full k-points, this state lies 23 meV per Ti below parallel spins. The list leaves out further states, from −4.5 up.", "In its magnetic order, a distortion strains the crystal by up to 1.3%, which is averaged out in the structure that is given."]}}